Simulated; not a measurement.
{"series": "on several surfaces: WCl₅ binds at X–H and loses Cl as HCl", "what_changes": "the surface", "about": "These values are gathered from the members' own records, and the series may have further members that aren't given here. A pair of members is compared in the methods that have both. The methods disagree on it if two put it in opposite orders, each by more than any stated margin, and it's otherwise too close to tell if one is within that margin. Signs are counted likewise. A percentage is null where the mean size is within the margin. Agreement between methods doesn't show that they're right.", "quantities": [{"quantity": "the barrier from the lowest earlier minimum on the surface to the saddle, in eV"}, {"quantity": "the largest rise on the whole way from the reactants to the products, any desorption included, in eV"}, {"quantity": "the saddle's energy from the gas, in eV"}, {"quantity": "the adsorption energy, in eV", "methods_and_checks": [{"for": ["hydroxylated monoclinic HfO₂(-111), with 2.3 terminal OH and 2.3 bridging OH per nm²", "hydroxylated α-Al₂O₃(0001), with 15.3 bridging OH per nm²"], "about": "Plane-wave PAW DFT on slabs in the DFT code, with no zero-point terms. A learned potential proposed the structures, r²SCAN+rVV10 converged them, and any other method is a single point on those. This sort of step missed our check against measurements. Against 4 measured apparent activation energies, of silanes with silica's OH and of water with Al–CH₃, with zero-point terms added, r²SCAN+rVV10 was off by 0.27 eV on average (31% of their mean size), and too low in 2. On the same structures the error was 0.26 eV (30%) in HSE06-D3(BJ), 0.28 eV (33%) in rev-vdW-DF2, 0.48 eV (56%) in RPBE. Of 5 differences over 0.3 eV between those cases, r²SCAN+rVV10 had the right sign in 3, and was off by 0.45 eV (55%) on average. One reference was measured in supercritical CO₂, and one is our slope through two measured rates. No barrier of a metal precursor, or on a nitride, was checked. As a rough test of energies, one molecule's ligand exchanges in r²SCAN+rVV10 released this share of a whole cycle's measured heat, which includes the film's condensation: 72% for Al₂O₃. RPBE has no dispersion term, so can put a state that dispersion binds, as it does a large adsorbed molecule, far too high. The methods' agreement is therefore also counted without it."}, {"for": ["β-Si₃N₄(0001) with 6.0 NH₂ and 6.0 NH per nm²"], "about": "Plane-wave PAW DFT on slabs in the DFT code, with no zero-point terms. A learned potential proposed the structures, r²SCAN+rVV10 converged them, and any other method is a single point on those. This sort of step missed our check against measurements. Against 4 measured apparent activation energies, of silanes with silica's OH and of water with Al–CH₃, with zero-point terms added, r²SCAN+rVV10 was off by 0.27 eV on average (31% of their mean size), and too low in 2. On the same structures the error was 0.26 eV (30%) in HSE06-D3(BJ), 0.28 eV (33%) in rev-vdW-DF2, 0.48 eV (56%) in RPBE. Of 5 differences over 0.3 eV between those cases, r²SCAN+rVV10 had the right sign in 3, and was off by 0.45 eV (55%) on average. One reference was measured in supercritical CO₂, and one is our slope through two measured rates. No barrier of a metal precursor, or on a nitride, was checked. As a rough test of energies, one molecule's ligand exchanges in r²SCAN+rVV10 released this share of a whole cycle's measured heat, which includes the film's condensation: 72% for Al₂O₃. RPBE has no dispersion term, so can put a state that dispersion binds, as it does a large adsorbed molecule, far too high. The methods' agreement is therefore also counted without it. A value “on a cluster” is a hybrid's on the slab, corrected to the named method on a cluster that is cut from it, and so isn't independent of that hybrid's."}], "members": [{"member": "hydroxylated monoclinic HfO₂(-111), with 2.3 terminal OH and 2.3 bridging OH per nm²", "note": "Its own record lists a doubt. In its adsorbed state a bond of the surface's own has already changed.", "r²SCAN+rVV10": -3.36, "HSE06-D3(BJ)": -3.68, "rev-vdW-DF2": -2.88, "RPBE": -1.34}, {"member": "hydroxylated α-Al₂O₃(0001), with 15.3 bridging OH per nm²", "note": "In its adsorbed state a bond of the surface's own has already changed.", "r²SCAN+rVV10": -1.5, "HSE06-D3(BJ)": -1.78, "rev-vdW-DF2": -1.39, "RPBE": -0.15}, {"member": "β-Si₃N₄(0001) with 6.0 NH₂ and 6.0 NH per nm²", "note": "Its own record lists a doubt.", "r²SCAN+rVV10": -1.57, "HSE06-D3(BJ)": -1.79, "rev-vdW-DF2": -1.36, "RPBE": -0.04, "ωB97M-V on a cluster": -1.71}], "agreement": {"margin": 0.03, "all methods but RPBE and ωB97M-V on a cluster": {"on_each_member's_sign": {"agree": 3, "disagree": 0}, "on_each_pair's_order": {"agree": 2, "disagree": 0, "too_close_to_tell": 1}}, "all methods": {"on_each_member's_sign": {"agree": 3, "disagree": 0}, "on_each_pair's_order": {"agree": 2, "disagree": 1}}, "HSE06-D3(BJ) against r²SCAN+rVV10": {"on_each_member's_sign": {"agree": 3, "disagree": 0}, "on_each_pair's_order": {"agree": 2, "disagree": 0, "too_close_to_tell": 1}, "mean_difference": -0.273, "mean_absolute_difference_as_percent_of_the_mean_size": 12.8, "mean_absolute_difference_in_changes_between_members_as_percent_of_their_mean_size": 5.4}, "rev-vdW-DF2 against r²SCAN+rVV10": {"on_each_member's_sign": {"agree": 3, "disagree": 0}, "on_each_pair's_order": {"agree": 2, "disagree": 0, "too_close_to_tell": 1}, "mean_difference": 0.267, "mean_absolute_difference_as_percent_of_the_mean_size": 12.4, "mean_absolute_difference_in_changes_between_members_as_percent_of_their_mean_size": 19.9}, "RPBE against r²SCAN+rVV10": {"on_each_member's_sign": {"agree": 3, "disagree": 0}, "on_each_pair's_order": {"agree": 2, "disagree": 1}, "mean_difference": 1.63, "mean_absolute_difference_as_percent_of_the_mean_size": 76.2, "mean_absolute_difference_in_changes_between_members_as_percent_of_their_mean_size": 36.0}}}, {"quantity": "the reaction energy, in eV", "methods_and_checks": [{"for": ["hydroxylated monoclinic HfO₂(-111), with 2.3 terminal OH and 2.3 bridging OH per nm²", "hydroxylated α-Al₂O₃(0001), with 15.3 bridging OH per nm²"], "about": "Plane-wave PAW DFT on slabs in the DFT code, with no zero-point terms. A learned potential proposed the structures, r²SCAN+rVV10 converged them, and any other method is a single point on those. This sort of step missed our check against measurements. Against 4 measured apparent activation energies, of silanes with silica's OH and of water with Al–CH₃, with zero-point terms added, r²SCAN+rVV10 was off by 0.27 eV on average (31% of their mean size), and too low in 2. On the same structures the error was 0.26 eV (30%) in HSE06-D3(BJ), 0.28 eV (33%) in rev-vdW-DF2, 0.48 eV (56%) in RPBE. Of 5 differences over 0.3 eV between those cases, r²SCAN+rVV10 had the right sign in 3, and was off by 0.45 eV (55%) on average. One reference was measured in supercritical CO₂, and one is our slope through two measured rates. No barrier of a metal precursor, or on a nitride, was checked. As a rough test of energies, one molecule's ligand exchanges in r²SCAN+rVV10 released this share of a whole cycle's measured heat, which includes the film's condensation: 72% for Al₂O₃. RPBE has no dispersion term, so can put a state that dispersion binds, as it does a large adsorbed molecule, far too high. The methods' agreement is therefore also counted without it."}, {"for": ["α-cristobalite SiO₂(101) with 4.9 single silanols per nm²", "β-Si₃N₄(0001) with 6.0 NH₂ and 6.0 NH per nm²"], "about": "Plane-wave PAW DFT on slabs in the DFT code, with no zero-point terms. A learned potential proposed the structures, r²SCAN+rVV10 converged them, and any other method is a single point on those. This sort of step missed our check against measurements. Against 4 measured apparent activation energies, of silanes with silica's OH and of water with Al–CH₃, with zero-point terms added, r²SCAN+rVV10 was off by 0.27 eV on average (31% of their mean size), and too low in 2. On the same structures the error was 0.26 eV (30%) in HSE06-D3(BJ), 0.28 eV (33%) in rev-vdW-DF2, 0.48 eV (56%) in RPBE. Of 5 differences over 0.3 eV between those cases, r²SCAN+rVV10 had the right sign in 3, and was off by 0.45 eV (55%) on average. One reference was measured in supercritical CO₂, and one is our slope through two measured rates. No barrier of a metal precursor, or on a nitride, was checked. As a rough test of energies, one molecule's ligand exchanges in r²SCAN+rVV10 released this share of a whole cycle's measured heat, which includes the film's condensation: 72% for Al₂O₃. RPBE has no dispersion term, so can put a state that dispersion binds, as it does a large adsorbed molecule, far too high. The methods' agreement is therefore also counted without it. A value “on a cluster” is a hybrid's on the slab, corrected to the named method on a cluster that is cut from it, and so isn't independent of that hybrid's."}], "members": [{"member": "hydroxylated monoclinic HfO₂(-111), with 2.3 terminal OH and 2.3 bridging OH per nm²", "note": "Its own record lists a doubt.", "r²SCAN+rVV10": -2.49, "HSE06-D3(BJ)": -2.78, "rev-vdW-DF2": -2.04, "RPBE": -0.72}, {"member": "hydroxylated α-Al₂O₃(0001), with 15.3 bridging OH per nm²", "r²SCAN+rVV10": -1.22, "HSE06-D3(BJ)": -1.6, "rev-vdW-DF2": -1.13, "RPBE": -0.38}, {"member": "α-cristobalite SiO₂(101) with 4.9 single silanols per nm²", "note": "Its own record lists a doubt. In RPBE another of its products lies lower.", "r²SCAN+rVV10": -0.74, "HSE06-D3(BJ)": -0.83, "rev-vdW-DF2": -0.59, "RPBE": 0.29}, {"member": "β-Si₃N₄(0001) with 6.0 NH₂ and 6.0 NH per nm²", "note": "Its own record lists a doubt.", "r²SCAN+rVV10": -1.68, "HSE06-D3(BJ)": -2.11, "rev-vdW-DF2": -1.53, "RPBE": -0.67, "ωB97M-V on a cluster": -2.12}], "agreement": {"margin": 0.03, "all methods but RPBE and ωB97M-V on a cluster": {"on_each_member's_sign": {"agree": 4, "disagree": 0}, "on_each_pair's_order": {"agree": 6, "disagree": 0}}, "all methods": {"on_each_member's_sign": {"agree": 3, "disagree": 1}, "on_each_pair's_order": {"agree": 6, "disagree": 0}}, "HSE06-D3(BJ) against r²SCAN+rVV10": {"on_each_member's_sign": {"agree": 4, "disagree": 0}, "on_each_pair's_order": {"agree": 6, "disagree": 0}, "mean_difference": -0.297, "mean_absolute_difference_as_percent_of_the_mean_size": 19.4, "mean_absolute_difference_in_changes_between_members_as_percent_of_their_mean_size": 19.4}, "rev-vdW-DF2 against r²SCAN+rVV10": {"on_each_member's_sign": {"agree": 4, "disagree": 0}, "on_each_pair's_order": {"agree": 6, "disagree": 0}, "mean_difference": 0.21, "mean_absolute_difference_as_percent_of_the_mean_size": 13.7, "mean_absolute_difference_in_changes_between_members_as_percent_of_their_mean_size": 18.9}, "RPBE against r²SCAN+rVV10": {"on_each_member's_sign": {"agree": 3, "disagree": 1}, "on_each_pair's_order": {"agree": 6, "disagree": 0}, "mean_difference": 1.16, "mean_absolute_difference_as_percent_of_the_mean_size": 75.9, "mean_absolute_difference_in_changes_between_members_as_percent_of_their_mean_size": 49.2}}}]}